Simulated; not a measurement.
{"formula": "BaIn2O4", "space_group": "P2_1/c", "property": "point defect", "of": {"defect": "K on Ba's site", "site": ["Ba", "4e", 0.0799, 0.2438, 0.4384]}, "method": {"name": "HSE06 supercell at one k-point, with the atoms relaxed from where r²SCAN left them after a search in PBEsol, and corrected for its size, with r²SCAN's changes of energy in a larger supercell of 224 atoms", "program": "VASP 6.6.1, with our DFT code for the band gap and the permittivities, and pydefect 0.10.1 for the correction", "known_error": "Only two deep acceptors' levels were checked, which were 0.06 and 0.13 eV deeper than measured; it binds localised holes less deeply than our study in r²SCAN, by up to 2 eV in the widest gaps; those tests had no larger supercell and no relaxation in the hybrid."}, "notes": ["This K has no valence electron left to give once the defect's charge is −1, so at +1 the further holes are on the host's atoms. Only the nearest neighbours are listed, so longer bonds may be left out. An element's sites are numbered in the order in which the structure lists them.", "The remaining notes are on the crystal's structure and ground state.", "The gap of an oxide of Zn, Cd, In or tetravalent Sn in r²SCAN is often half the real one."], "caution": "Some of these results are doubtful; see the notes after them.", "structure": {"cell": {"a": 10.424, "b": 5.847, "c": 14.478, "beta": 110.06}, "sites": [["Ba", "4e", 0.0799, 0.2438, 0.4384], ["Ba", "4e", 0.2461, 0.7436, 0.3092], ["In", "4e", 0.0821, 0.2433, 0.1864], ["In", "4e", 0.2729, 0.7496, 0.5701], ["In", "4e", 0.3784, 0.2457, 0.6929], ["In", "4e", 0.4445, 0.2462, 0.4462], ["O", "4e", 0.0089, 0.0175, 0.2677], ["O", "4e", 0.0914, 0.6948, 0.4463], ["O", "4e", 0.1881, 0.0419, 0.6149], ["O", "4e", 0.2155, 0.5069, 0.6543], ["O", "4e", 0.2833, 0.2025, 0.8168], ["O", "4e", 0.367, 0.5755, 0.9803], ["O", "4e", 0.419, 0.0523, 0.065], ["O", "4e", 0.4614, 0.5958, 0.1917]], "relaxed_in": "r²SCAN", "starting_structure": "a calculated one from the Materials Project"}, "values": {"host_band_gap_eV": 2.78, "stable_charges": [1, -1], "further_charges_may_be_stable": true, "transition_levels": [{"charges": "+1/-1", "above_valence_band_eV": 0.55, "below_conduction_band_eV": 2.23}]}, "ground_state": {"method": "r²SCAN", "program": "our DFT code", "energy_above_hull_meV_per_atom": 20, "magnetic_order": "none"}, "notes_on_the_results": {"notes": ["Charges from +3 to −1 were calculated, in a supercell of 112 atoms whose images lie 11.7 Å apart. There, at one mean-value k-point, away from Γ, VASP relaxed 65 defect structures with PBEsol, and then, with r²SCAN, the best at each charge that the defect held. A relaxation stops, often at its first step in the second functional, once it is predicted to gain under 4 meV more in the first or 8 meV in the second, and that gain is counted. One that runs out of steps may have up to 50 meV left. The size correction (after Kumagai and Oba) uses a static permittivity of 16 to 33 by axis. Each of two sites of Ba had its own search through the charges. The numbers here are for the site Ba1, on which the defect costs least in r²SCAN, to within 0.05 eV, at a charge of 0.", "VASP then relaxed the perfect cell and three of the defect's structures in HSE06, on the same lattice. The perfect cell's atoms moved by up to 0.03 Å, which gained 0.05 eV, and the defect's structures were given the same moves beforehand. The valence-band top is the perfect cell's highest level, moved by r²SCAN's step from its k-point to the true top. The gap of 2.78 eV is HSE06's by our DFT code on r²SCAN's structure, plus the 0.07 eV by which relaxing widened it at the cell's k-point.", "With r²SCAN, VASP also relaxed the states that are stable or nearly so in a larger supercell, of 224 atoms whose images lie 14.7 Å apart, and corrected them likewise. That changed their energies by +0.09 eV at +1, +0.04 eV at 0 and +0.01 eV at −1. HSE06 wasn't run in that cell, and its energies at those charges are given the same changes.", "As the Fermi level rises through the gap, the defect's charge goes from +1 to −1. (+1/−1) lies 0.55 eV above the valence-band top and 2.23 eV below the conduction-band bottom. It takes more than one electron at once, but there the charge 0 lies 0.10 eV higher, so near that a negative U isn't shown.", "Counting from the valence-band top, the study from r²SCAN's energies, in HSE06's gap of 2.71 eV on r²SCAN's structure, has (+1/0) unsettled at 0.08 eV; (0/−1) at 0.72 eV. That study's energy at a charge of 0 isn't plain r²SCAN's, whose self-interaction tends to spread a carrier. The trapped hole's energy is taken from its orbital, as calculated in the same structure without that carrier.", "At a charge of −1, it has 9 O at 2.76 to 3.31 Å, where Ba had 9 O at 2.63 to 3.26 Å. At a charge of +1, it has 7 O at 2.60 to 3.16 Å, where Ba had 6 O at 2.63 to 3.22 Å, and lies 0.3 Å off the site, and one O atom has moved 1.5 Å off its site, and two O have formed a bond of 1.48 Å.", "The defect's own relaxation in HSE06 gained 0.09 eV at +1, 0.03 eV at 0 and 0.02 eV at −1. With self-interaction taken out, the study in r²SCAN traps a hole 0.72 eV from the valence-band top, at a charge of 0. Methods can differ by half an eV or more on such a carrier, even on one structure.", "The following capture's numbers are only for information, and aren't settled, since one of its two states isn't counted as stable. At a charge of 0 the defect can capture an electron from the conduction-band bottom, which frees 2.32 eV. The atoms then move, by 4.2 amu^½ Å in mass-weighted distance, and give 1.24 eV to phonons, so the emission peaks at 1.08 eV. Of that relaxation, 0.31 eV is the correction for the cell's size, mostly for the ions' polarisation beyond it. The motion and its forces are only those within the cell. By the forces that set off that motion, the phonons' mean energy is 40 meV, and so the Huang–Rhys factor is 31. That makes the band 0.52 eV wide at half its height in the cold, and 0.65 eV at 300 K. The two states' parabolas cross 0.24 eV up, which is the classical barrier to capture without light. Any error in HSE06's gap passes into these energies. This capture is at the level (0/−1), 0.45 eV above the valence-band top and 2.32 eV below the conduction-band bottom. That isn't among the levels above, since the state at a charge of 0 misses being stable by 0.10 eV where it comes nearest. In that state, with one unpaired electron and 81% of the atoms' spin on one O, it has 8 O at 2.74 to 3.24 Å, where Ba had 8 O at 2.63 to 3.24 Å.", "The levels on the other site are only for information, and are from r²SCAN's energies in the first supercell, counted from HSE06's valence-band top. On Ba2 it costs 0.05 eV more in mid-gap, and has (0/−1) at 0.72 eV, though that isn't settled. On Ba2 the levels aren't settled, since at a charge of +2 a run didn't finish or didn't settle. So a lower state on another site may have been missed.", "HSE06 often makes so wide a gap too narrow, by a few tenths of an eV or, in the widest, by over 2 eV, so levels may lie further from one edge or both than is given, and one just inside the true gap may be missed.", "The remaining notes are on the crystal's structure and ground state.", "The crystal lies 20 meV per atom above another structure of this formula, one from OQMD in space group P2_1/m."]}, "run_times": {"this_property": ["Our DFT code, r²SCAN single point (56 atoms, 12 k-points): 59 s on 4 vCPUs (Intel Xeon Platinum 8124M).", "Our DFT code, HSE06 single point with band energies (56 atoms, 12 k-points, bands at 7 k-points): 13 min on 32 vCPUs (Intel Xeon).", "Our DFT code, r²SCAN single point with band energies (56 atoms, 30 k-points, bands at 4 k-points): 38 s on 4 vCPUs (Intel Xeon 6975P-C).", "Our DFT code, r²SCAN DFPT Γ-point phonons, permittivity and Born charges with their ground state (56 atoms, 18 k-points, further k-points of its own for the field's response): 10 min on 16 vCPUs (AMD EPYC).", "pydefect, finite-size charge corrections, 95 runs: 2 to 7 s each on 4 vCPUs, summing to 4.5 min.", "Its runs, timed or not, include those on the perfect crystal, and the semilocal search for the defect's structures."]}}